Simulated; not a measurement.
{"formula": "Rb3LaAc2O6", "space_group": "C2/m", "property": "band gap", "method": {"name": "HSE06, without phonons or spin–orbit coupling, but for the values that name the coupling", "program": "dft", "known_error": "In our tests on crystals other than halides to which it gave 4 to 6 eV, HSE06 missed 14 measured band gaps by 0.4 eV on average, nearly always too narrow, and 28 edges of absorption by as much, either way."}, "notes": ["The change that spin–orbit coupling makes to the gap is from HSE06 made self-consistent with it.", "Coordinates of k are in the reciprocal axes of the conventional cell."], "values": {"band_gap_eV": 4.51, "gap_type": "indirect", "valence_top_at": "zone-boundary point k = (0, 1, 0)", "conduction_bottom_at": "Γ", "least_direct_gap_eV": 4.61, "least_direct_gap_at": "Γ", "band_gap_with_spin_orbit_eV": 4.29, "least_direct_gap_with_spin_orbit_eV": 4.47}, "structure": {"cell": {"a": 6.633, "b": 11.489, "c": 6.928, "beta": 108.59}, "sites": [["Rb", "2a", 0, 0, 0], ["Rb", "4g", 0, 0.3358, 0], ["La", "2d", 0, 0.5, 0.5], ["Ac", "4h", 0, 0.1668, 0.5], ["O", "4i", 0.2361, 0, 0.6853], ["O", "8j", 0.2245, 0.3372, 0.6854]], "relaxed_in": "r²SCAN", "starting_structure": "a calculated one from the Alexandria database"}, "ground_state": {"method": "r²SCAN", "program": "dft", "energy_above_hull_meV_per_atom": 2, "band_gap_eV": 3.68, "band_gap_with_spin_orbit_eV": 3.49, "magnetic_order": "none"}, "run_times": {"this_property": ["HSE06 single point with band energies, 2 runs (12 atoms, 3×3×3 k-mesh): 18 s (bands at 5 k-points) and 29 s (bands at 1 k-point) on 16 vCPUs (Intel Xeon).", "HSE06+SOC single point with band energies (12 atoms, 3×3×3 k-mesh, bands at 1 k-point): 7.2 min on 32 vCPUs (Intel Xeon).", "Together these used 4.0 vCPU-hours."]}}